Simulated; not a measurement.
{"formula": "Ga2Al", "space_group": "P4/mmm", "property": "optical response and colour of a metal", "method": {"name": "r²SCAN", "program": "dft", "known_error": "In our tests on 21 metals, its reflectance near 633 nm missed the measured one by 4 percentage points in the median, but by 19 to 28 in copper, TiN and AuAl₂, and in an earlier test by 38 in VN."}, "notes": ["The spectrum is that of independent particles, without local fields or spin–orbit coupling. The free electrons' damping isn't calculated, but taken as 0.1 eV. The transitions between bands are smeared by 0.1 eV, and their lifetimes, which would smooth peaks and dips, are left out.", "A reflectance is a flat surface's at normal incidence, and the colour is that of its mirror reflection in daylight. They and ε are means over polarisations. The film is free-standing and has that mean ε, and the sunlight is AM1.5G. The sphere is far smaller than the wavelength, and a value for a range is a mean over photon energy. The dip is the lowest clear local minimum from 390 to 750 nm, and its place is only rough.", "The lowest plasmon is taken as the first energy at which ε₁ rises through zero with an ε₂ under 2, or under 5 if that zero is sharp. The strongest peak of energy loss can lie far higher. Over 8 eV ε₁ often grazes zero, so the plasmon can be many eV wide, and another zero could have counted. Its energy hasn't been tested against measurement."], "structure": {"cell": {"a": 2.943, "c": 6.162}, "sites": [["Ga", "2g", 0, 0, 0.2945], ["Al", "1c", 0.5, 0.5, 0]], "relaxed_in": "r²SCAN", "starting_structure": "a calculated one, made by putting other elements into a structure from the Materials Project or the Crystallography Open Database and relaxing it with the learned potential PET-OMat"}, "values": {"unscreened_plasma_energy_of_free_electrons_eV": 10.63, "least_unscreened_plasma_energy_over_polarisations_eV": 10.02, "polarisation_of_plasmon_and_onset": "none, as they are those of the mean ε", "lowest_plasmon_eV": 14.21, "interband_onset_eV": null, "reflectance_percent": {"450 nm": 74, "550 nm": 82, "633 nm": 86, "650 nm": 86}, "permittivity_at_633_nm": {"ε1": -37, "ε2": 20}, "dip_in_reflectance": {"wavelength_nm": 470, "reflectance_percent": 72}, "interband_ε2": {"0.5 eV": 57, "0.75 eV": 52, "1 eV": 39, "1.25 eV": 46, "1.5 eV": 29, "2 eV": 17, "3 eV": 18, "5 eV": 2.4}, "plasmonic_quality_−ε1/ε2_at_633_nm": 1.8, "colour_CIELAB": {"L*": 93, "a*": 2, "b*": 6, "C*": 6}, "sunlight_absorbed_by_an_opaque_piece_percent": 15, "daylight_through_a_10_nm_film_percent": 16, "width_of_hyperbolic_range_eV": 0.0, "absorption_of_a_small_sphere_in_water_um2_per_um3": {"400 to 700 nm": 6.9, "700 to 1350 nm": 1.2}, "mean_interband_ε2_from_800_to_2500_nm": 45}, "ground_state": {"method": "r²SCAN", "program": "dft", "energy_above_hull_meV_per_atom": 71, "magnetic_order": "none"}, "notes_on_the_results": {"notes": ["The free electrons' plasma energy is 10.63 eV (10.9 across c and 10.0 along c). With the transitions between bands, the lowest plasmon lies at 14.21 eV, where the mean ε₁ rises through zero and ε₂, with the free electrons' part, is 0.08.", "Up to 8 eV, the mean ε₂ of the transitions between bands has a local peak of 20 at 2.8 eV. It is already over 1 at 0.3 eV, the lowest energy that is looked at, so no onset is given. A clear window, in which it stays under 1 just above the plasmon, is looked for only where the plasmon lies under 5 eV.", "At 633 nm, depending on the polarisation, it reflects 88% across c and 83% along c, a contrast of 5 points.", "The absorption of a small sphere of it in water has no strong, clear peak between 0.5 and 5 eV, but rises to 36 μm² per μm³ by 5 eV. The sphere's plasmon needs ε₁ near −3.5 and a small ε₂."]}, "run_times": {"this_property": ["r²SCAN single point with independent-particle optics (3 atoms, 1,152 k-points, 34 bands, k·p interpolation between the k-points): 30 s on 4 vCPUs (AMD EPYC)."]}}